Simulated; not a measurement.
{"material": "amorphous Lu₀.₉Si₀.₁O₁.₅₅ on 4H-SiC", "family": "amorphous insulators on GaN and silicon carbide", "design": {"channel": "4H-SiC", "host": "Lu", "guest": "Si", "share": 0.1, "nitrogen": 0}, "what": "one cell of amorphous Lu₀.₉Si₀.₁O₁.₅₅", "formula": "Lu36O62Si4", "method": "Quenched from the melt with the learned potential PET-MAD, which also gave the vibrations, and relaxed with its cell in r²SCAN (our DFT code). The gap with vibrations is from one snapshot, so its difference from the gap at rest is noisy. A gap is at Γ. It passes over one filled level for every 20 anions, and up to as many empty ones that are spread over fewer than ten atoms. The optical permittivity is from r²SCAN in VASP.", "check_against_measurements": {"summary": "Barriers for holes were compared with 18 photoemission values from three groups, mostly of simple oxides on GaN. A change of insulator within one group's values was 0.63 eV off, against 1.03 eV for predicting no change, but among the metal oxides alone it was hardly better than predicting no change. Barriers for electrons failed the same check (1.6 eV off, no better than no change), and oxynitrides, the interface's own dipole and the other properties are unchecked.", "properties": {"barrier for holes": {"bar": "missed, with an error in a change of 0.63 eV, where 0.5 was allowed and predicting no change gives 1.03", "least_change_taken_as_resolved": "0.65 eV"}}, "failed": {"barrier for electrons": "an error in a change of 1.63 eV, against a bar of 0.50 and 1.60 for predicting no change"}}, "known_limit": "Against 12 measured cases on GaN and SiC, ten of this method's conduction edges were within about 0.8 eV, as often high as low. MgO's was about 3 eV too low, and that of an oxide of Al and Ti 1.5 eV too high. So a change in the barrier for electrons between insulators was no better than predicting none.", "caveats": ["By our own rule, a cell is partly crystallised if its cations' strongest Bragg peak is over half a perfect crystal's. Glassy ones have 0.15 to 0.4 of it, and some lie between.", "The hybrid's gaps of these glasses can miss those of real films by about 2 eV either way. Silica's is 9.9 eV against a measured 8.9 (Afanas'ev and Stesmans, 2000), and MgO's barriers on GaN are 2.3 eV for holes and 0.1 for electrons, against a measured 1.2 and 2.8 (Supardan and colleagues, 2019)."], "quench_ps": 14.1, "partly_crystallised": false, "density_g_cm3": 8.512, "optical_permittivity_zz": 3.442, "gap_ev": {"r2scan": 3.821, "hse06": 4.992, "dielectric_dependent_pbe0": 6.102, "dielectric_dependent_pbe0_with_vibrations": 5.883}, "cations": {"Lu": {"anions_around": 6.167, "median_bond_angstrom": 2.229}, "Si": {"anions_around": 4.0, "median_bond_angstrom": 1.639}}, "largest_force_left_ev_angstrom": 0.031, "structure_from_learned_potential": {"lattice_angstrom": [[11.283, 0.0, 0.0], [0.0, 11.283, 0.0], [0.0, 0.0, 11.283]], "sites_fractional": [["O", 0.0041, 0.4231, 0.795], ["Lu", 0.6695, 0.0763, 0.7993], ["Lu", 0.1304, 0.3273, 0.3948], ["Lu", 0.6912, 0.9401, 0.4308], ["O", 0.8332, 0.9692, 0.787], ["O", 0.2891, 0.662, 0.3728], ["O", 0.7582, 0.2452, 0.8903], ["Lu", 0.3961, 0.8102, 0.4278], ["Lu", 0.0258, 0.5116, 0.6138], ["Lu", 0.3339, 0.7737, 0.0307], ["O", 0.9681, 0.0446, 0.1344], ["O", 0.0212, 0.7002, 0.6078], ["Lu", 0.6695, 0.5233, 0.555], ["Lu", 0.9242, 0.0287, 0.6369], ["O", 0.2906, 0.9548, 0.0417], ["O", 0.1519, 0.7481, 0.1225], ["O", 0.8118, 0.7819, 0.1007], ["O", 0.2401, 0.9227, 0.5124], ["Lu", 0.1417, 0.0733, 0.0012], ["O", 0.0075, 0.6063, 0.0065], ["Lu", 0.4975, 0.5654, 0.0578], ["Lu", 0.8874, 0.5049, 0.3388], ["O", 0.604, 0.9015, 0.7558], ["O", 0.5089, 0.1358, 0.0502], ["O", 0.6238, 0.6656, 0.6626], ["Lu", 0.3822, 0.0527, 0.1774], ["O", 0.0671, 0.5079, 0.4185], ["Lu", 0.8165, 0.6085, 0.0239], ["O", 0.2706, 0.1893, 0.0954], ["Lu", 0.4772, 0.3023, 0.6476], ["O", 0.8532, 0.403, 0.5767], ["O", 0.5917, 0.9866, 0.2088], ["Lu", 0.9626, 0.1012, 0.3176], ["O", 0.641, 0.3983, 0.7001], ["O", 0.0528, 0.9139, 0.3611], ["O", 0.8191, 0.6139, 0.471], ["O", 0.5703, 0.2151, 0.4882], ["Lu", 0.8577, 0.1923, 0.0421], ["O", 0.8169, 0.8746, 0.5582], ["O", 0.4435, 0.4012, 0.9618], ["O", 0.2115, 0.3757, 0.9469], ["Si", 0.4591, 0.1191, 0.4662], ["Lu", 0.6627, 0.7631, 0.225], ["O", 0.8656, 0.383, 0.0917], ["Si", 0.088, 0.7249, 0.9928], ["O", 0.229, 0.1349, 0.8378], ["Lu", 0.0372, 0.408, 0.0057], ["O", 0.0197, 0.2193, 0.9568], ["O", 0.5228, 0.2014, 0.8054], ["Lu", 0.4733, 0.7646, 0.7383], ["O", 0.4751, 0.4573, 0.5222], ["O", 0.9362, 0.2872, 0.3526], ["Lu", 0.969, 0.8392, 0.1944], ["O", 0.3689, 0.1519, 0.5745], ["O", 0.9825, 0.6713, 0.2821], ["O", 0.8059, 0.7241, 0.8742], ["O", 0.1618, 0.3675, 0.5741], ["O", 0.2068, 0.568, 0.692], ["O", 0.3381, 0.3582, 0.7545], ["Lu", 0.3729, 0.2282, 0.9209], ["O", 0.7427, 0.5805, 0.208], ["O", 0.117, 0.4195, 0.1841], ["O", 0.6662, 0.4966, 0.9977], ["O", 0.3053, 0.5709, 0.0904], ["O", 0.72, 0.0355, 0.0059], ["Lu", 0.8403, 0.8894, 0.952], ["Lu", 0.6923, 0.397, 0.1769], ["Lu", 0.7727, 0.2559, 0.478], ["Lu", 0.2509, 0.0252, 0.6811], ["O", 0.325, 0.8812, 0.7616], ["O", 0.5016, 0.4201, 0.1907], ["Lu", 0.4834, 0.3544, 0.3628], ["Lu", 0.1478, 0.2971, 0.7557], ["O", 0.6912, 0.3987, 0.372], ["Lu", 0.2977, 0.5201, 0.858], ["O", 0.5826, 0.7815, 0.3911], ["Lu", 0.9314, 0.7619, 0.4555], ["O", 0.3645, 0.7126, 0.5907], ["O", 0.0842, 0.9399, 0.6908], ["Lu", 0.8641, 0.3009, 0.7377], ["Si", 0.6296, 0.0851, 0.1116], ["O", 0.7041, 0.1974, 0.1691], ["Lu", 0.1794, 0.7651, 0.6928], ["O", 0.1426, 0.1163, 0.3863], ["O", 0.0067, 0.1927, 0.6813], ["O", 0.817, 0.8622, 0.3142], ["O", 0.5013, 0.743, 0.1217], ["O", 0.0213, 0.8537, 0.9824], ["O", 0.299, 0.4037, 0.3408], ["Lu", 0.6143, 0.3647, 0.8771], ["O", 0.7612, 0.1596, 0.6535], ["O", 0.4316, 0.6578, 0.892], ["O", 0.2875, 0.9367, 0.2982], ["Lu", 0.2998, 0.5393, 0.5201], ["Lu", 0.7497, 0.7908, 0.7106], ["Lu", 0.2979, 0.3838, 0.1357], ["O", 0.1883, 0.7079, 0.8928], ["O", 0.8301, 0.0805, 0.4407], ["Si", 0.1839, 0.9742, 0.3909], ["O", 0.4148, 0.1679, 0.3369], ["O", 0.503, 0.9852, 0.4726], ["Lu", 0.1618, 0.5989, 0.2537]]}, "structure_after_r2scan": {"lattice_angstrom": [[11.223, 0.052, 0.031], [0.052, 11.169, 0.245], [0.031, 0.245, 11.526]], "sites_fractional": [["O", 0.996, 0.4247, 0.7898], ["Lu", 0.6706, 0.0756, 0.7989], ["Lu", 0.13, 0.3244, 0.407], ["Lu", 0.6887, 0.9382, 0.4248], ["O", 0.8338, 0.9667, 0.7839], ["O", 0.2865, 0.6627, 0.3796], ["O", 0.7609, 0.2417, 0.8831], ["Lu", 0.3937, 0.8093, 0.4314], ["Lu", 0.0238, 0.5141, 0.613], ["Lu", 0.3385, 0.7704, 0.0307], ["O", 0.9766, 0.0478, 0.1339], ["O", 0.0175, 0.7037, 0.6042], ["Lu", 0.6627, 0.5311, 0.5543], ["Lu", 0.9219, 0.0306, 0.6339], ["O", 0.2985, 0.9529, 0.0505], ["O", 0.1519, 0.7438, 0.121], ["O", 0.8155, 0.7796, 0.102], ["O", 0.2331, 0.9202, 0.5172], ["Lu", 0.145, 0.0701, 0.0063], ["O", 0.0072, 0.6078, 0.0026], ["Lu", 0.5024, 0.5604, 0.0564], ["Lu", 0.8841, 0.5068, 0.3464], ["O", 0.6046, 0.9028, 0.756], ["O", 0.5146, 0.1419, 0.0532], ["O", 0.6242, 0.6695, 0.663], ["Lu", 0.3867, 0.0519, 0.1813], ["O", 0.0662, 0.5074, 0.4221], ["Lu", 0.817, 0.6045, 0.0277], ["O", 0.2726, 0.1876, 0.0947], ["Lu", 0.4767, 0.2995, 0.6491], ["O", 0.8506, 0.4078, 0.5686], ["O", 0.59, 0.9807, 0.207], ["Lu", 0.9567, 0.1069, 0.3126], ["O", 0.6408, 0.4001, 0.6985], ["O", 0.0498, 0.9158, 0.3597], ["O", 0.8112, 0.6211, 0.466], ["O", 0.5669, 0.2141, 0.4899], ["Lu", 0.8623, 0.1904, 0.0323], ["O", 0.8149, 0.8767, 0.5555], ["O", 0.4454, 0.4036, 0.9566], ["O", 0.214, 0.3806, 0.9463], ["Si", 0.4561, 0.1192, 0.4671], ["Lu", 0.6639, 0.7598, 0.2252], ["O", 0.8672, 0.3756, 0.0837], ["Si", 0.0912, 0.7257, 0.9928], ["O", 0.231, 0.1335, 0.8407], ["Lu", 0.0402, 0.4101, 0.0085], ["O", 0.0276, 0.2217, 0.9534], ["O", 0.5238, 0.2016, 0.8081], ["Lu", 0.4728, 0.769, 0.7378], ["O", 0.474, 0.4589, 0.5211], ["O", 0.9355, 0.2925, 0.3571], ["Lu", 0.9708, 0.8419, 0.1919], ["O", 0.3651, 0.1525, 0.5727], ["O", 0.984, 0.6732, 0.285], ["O", 0.8008, 0.7219, 0.8777], ["O", 0.1653, 0.3694, 0.5792], ["O", 0.201, 0.5686, 0.6951], ["O", 0.339, 0.3602, 0.7535], ["Lu", 0.3742, 0.2292, 0.9227], ["O", 0.7455, 0.5733, 0.2066], ["O", 0.1166, 0.4205, 0.1815], ["O", 0.6704, 0.4884, 0.9991], ["O", 0.3119, 0.5701, 0.0965], ["O", 0.7206, 0.031, 0.0042], ["Lu", 0.8415, 0.8851, 0.949], ["Lu", 0.6969, 0.3859, 0.1789], ["Lu", 0.7689, 0.2572, 0.4783], ["Lu", 0.2419, 0.0321, 0.6828], ["O", 0.3218, 0.8839, 0.7558], ["O", 0.5041, 0.4092, 0.1877], ["Lu", 0.4812, 0.3587, 0.3638], ["Lu", 0.1446, 0.3, 0.7632], ["O", 0.686, 0.3972, 0.3686], ["Lu", 0.3023, 0.5225, 0.8543], ["O", 0.5796, 0.7766, 0.3886], ["Lu", 0.9299, 0.7662, 0.4518], ["O", 0.3641, 0.7109, 0.5948], ["O", 0.0792, 0.9394, 0.6911], ["Lu", 0.8612, 0.3037, 0.7307], ["Si", 0.6344, 0.0808, 0.1101], ["O", 0.7167, 0.185, 0.1679], ["Lu", 0.1784, 0.7675, 0.6868], ["O", 0.1352, 0.1176, 0.3926], ["O", 0.0084, 0.1929, 0.6828], ["O", 0.8155, 0.8667, 0.309], ["O", 0.5096, 0.7382, 0.1168], ["O", 0.0253, 0.8582, 0.9811], ["O", 0.2941, 0.407, 0.3397], ["Lu", 0.6167, 0.3658, 0.875], ["O", 0.7602, 0.161, 0.6514], ["O", 0.4351, 0.6611, 0.8923], ["O", 0.2859, 0.9421, 0.3063], ["Lu", 0.2974, 0.5383, 0.5273], ["Lu", 0.752, 0.7913, 0.7116], ["Lu", 0.298, 0.3803, 0.1398], ["O", 0.192, 0.7088, 0.8944], ["O", 0.8239, 0.0829, 0.4354], ["Si", 0.1789, 0.9748, 0.3957], ["O", 0.4145, 0.1698, 0.3378], ["O", 0.5001, 0.9826, 0.4734], ["Lu", 0.1653, 0.5941, 0.2596]]}, "run_times": ["r²SCAN and HSE06 on the channel's crystal in our DFT code (8 atoms): 8 s on 16 vCPUs (Intel Xeon).", "melt, quench and vibrations of the glass with PET-MAD, 6 runs (102 atoms): 2,100 to 2,197 s each on 4 vCPUs (AMD EPYC).", "r²SCAN relaxation of the glass in our DFT code, 6 runs (102 atoms): 210 to 1,377 s each on 16 vCPUs (AMD EPYC, Intel Xeon).", "levels of the glass in our DFT code, once with HSE06 and twice with dielectric-dependent PBE0, 6 runs (102 atoms): 785 to 1,165 s each on 16 vCPUs (AMD EPYC, Intel Xeon).", "melt and quench of the insulator on the channel with PET-MAD, 10 runs (277 atoms): 814 to 1,359 s each on 16 vCPUs (AMD EPYC, Intel Xeon).", "r²SCAN relaxation of the stack in our DFT code, 10 runs (373 atoms): 285 to 1,320 s each on 16 vCPUs (Intel Xeon)."]}